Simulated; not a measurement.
{"formula": "KHC4O4Cl2", "space_group": "P1", "property": "second-order optical susceptibility", "method": {"name": "r²SCAN perturbation theory to third order, for the electrons at low frequency with the ions held", "program": "The DFT code, with our own scripts for the figures over directions", "known_error": "In our tests on 17 crystals with gaps over 1.5 eV in r²SCAN, a main entry was typically 15% from the one measured with infrared light and at worst 3 times it, in NaNO₂, and small entries were far rougher."}, "notes": ["The response has local fields but no excitons, and keeps r²SCAN's own gap, which is about 3.6 eV on its k-mesh, though a mesh can miss the band edges.", "d is half of χ⁽²⁾, in Voigt's notation with x along a, y along b and z normal to both. Symmetry, and Kleinman's at low frequency, gives the entries that aren't listed, and all change sign in the inverted crystal.", "A powder's d is Kurtz and Perry's root mean square over orientations, which ignores phase matching. The largest d is a size, without its sign.", "Miller's ratio is the powder's d over the cube of the mean linear susceptibility.", "The groups that contain hydrogen are held in one orientation here. In a real crystal such groups often turn or are disordered, which can average their share of the effect away.", "The remaining notes are on the crystal's structure and ground state.", "The gap in r²SCAN is typically 20 to 30% too narrow, by our tests."], "values": {"powder_d_pm_per_V": 0.31, "largest_d_with_pump_and_harmonic_polarised_alike_pm_per_V": 0.6, "light_polarised_for_that_d": "at θ = 51° from z and φ = 173° from x", "d_pm_per_V": {"d13": 0.29, "d31": -0.22, "d11": 0.22, "d22": 0.21, "d32": -0.15, "d33": 0.11, "d23": -0.07, "d12": 0.03, "d14": 0.02, "d16": 0.02}, "refractive_indices_for_light_polarised": {"at θ = 44° from z and φ = −1° from x": 1.493, "at θ = 61° from z and φ = 124° from x": 1.647, "at θ = 60° from z and φ = −127° from x": 1.741}, "miller_ratio_pm_per_V": 0.067}, "structure": {"cell": {"a": 5.086, "b": 7.863, "c": 8.936, "alpha": 81.29, "beta": 84.57, "gamma": 89.57}, "sites": [["K", "1a", 0, 0, 0], ["K", "1a", 0.3991, 0.3066, 0.7583], ["H", "1a", 0.2245, 0.6564, 0.8742], ["H", "1a", 0.6985, 0.1508, 0.3627], ["C", "1a", 0.5009, 0.387, 0.1943], ["C", "1a", 0.5196, 0.7957, 0.7498], ["C", "1a", 0.5527, 0.2074, 0.1601], ["C", "1a", 0.6453, 0.5259, 0.1319], ["C", "1a", 0.756, 0.7854, 0.6394], ["C", "1a", 0.8463, 0.1087, 0.6036], ["C", "1a", 0.8855, 0.5167, 0.0202], ["C", "1a", 0.8986, 0.9252, 0.5756], ["O", "1a", 0.4034, 0.6479, 0.7989], ["O", "1a", 0.4471, 0.9336, 0.7876], ["O", "1a", 0.4712, 0.1573, 0.05], ["O", "1a", 0.6738, 0.1043, 0.2592], ["O", "1a", 0.7247, 0.2031, 0.5053], ["O", "1a", 0.9336, 0.1563, 0.7153], ["O", "1a", 0.9537, 0.3736, 0.9892], ["O", "1a", 0.9973, 0.6607, 0.9678], ["Cl", "1a", 0.1684, 0.9119, 0.4482], ["Cl", "1a", 0.2301, 0.3946, 0.3223], ["Cl", "1a", 0.5629, 0.7249, 0.1795], ["Cl", "1a", 0.8376, 0.5851, 0.5934]], "relaxed_in": "r²SCAN", "starting_structure": "a measured one from the Crystallography Open Database"}, "ground_state": {"method": "r²SCAN", "program": "dft", "energy_above_hull_meV_per_atom": 246, "magnetic_order": "none"}, "run_times": {"this_property": ["r²SCAN DFPT Raman tensors and χ⁽²⁾ with their ground state (24 atoms, 12 k-points, 36-point k-mesh for the density and further k-points of its own for the field's response): 89 s on 16 vCPUs (AMD EPYC)."]}}